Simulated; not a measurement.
{"formula": "Sr3Cr2ZrO9", "space_group": "C2", "property": "electric field gradients and quadrupole couplings", "method": {"name": "r²SCAN+U (U = 1 eV on Cr)", "program": "dft", "known_error": "In our tests on 74 crystals, none a known magnet or with a U, 83 quadrupole couplings lay typically 10% from the measured ones, but small ones can be far off, and in four salts with nearly degenerate d orbitals Fe's Mössbauer splittings were mostly 1.6 to 3 times too large."}, "notes": ["The gradients are for atoms at rest. Vzz is the tensor's principal value of largest size. A coupling is the size of eQVzz/h, for the isotope's tabulated quadrupole moment Q (Stone, IAEA, INDC(NDS)-0833, 2021). A site's number counts its element's sites in the structure's order.", "The gradients are those of the magnetic state, whose order, uneven filling of the orbitals or slight distortion can give a site a gradient or an asymmetry that the structure's symmetry forbids. Where it makes a site's atoms differ, the largest is given. An NQR line leaves out the hyperfine field of that order, which would split it.", "The remaining notes are on the crystal's structure and ground state.", "r²SCAN+U can choose the wrong magnetic order, or give one to a crystal that really has none.", "With a U, an order of the d orbitals can distort a crystal far more than it really does."], "caution": "Some of these results are doubtful; see the notes after them.", "structure": {"cell": {"a": 9.55, "b": 5.575, "c": 6.814, "beta": 90.83}, "sites": [["Sr", "2a", 0, 0, 0], ["Sr", "4c", 0.1679, 0.4989, 0.6769], ["Cr", "4c", 0.165, 0.4966, 0.1582], ["Zr", "2b", 0, 0.9994, 0.5], ["O", "2a", 0, 0.5065, 0], ["O", "4c", 0.0832, 0.2541, 0.32], ["O", "4c", 0.0843, 0.7364, 0.3225], ["O", "4c", 0.1781, 0.0008, 0.6751], ["O", "4c", 0.2484, 0.262, 0.0014]], "relaxed_in": "r²SCAN+U (U = 1 eV on Cr)", "starting_structure": "a calculated one from the Alexandria database"}, "values": {"sites": {"Sr1": {"Vzz_1e21_V_per_m2": -1.68, "asymmetry": 0.56, "isotope": "87Sr", "quadrupole_coupling_size_MHz": 12.4, "highest_NQR_line_MHz": 2.01}, "Sr2": {"Vzz_1e21_V_per_m2": -1.0, "asymmetry": 0.99, "isotope": "87Sr", "quadrupole_coupling_size_MHz": 7.4, "highest_NQR_line_MHz": 1.13}, "Cr": {"Vzz_1e21_V_per_m2": -6.77, "asymmetry": 0.22, "isotope": "53Cr", "quadrupole_coupling_size_MHz": 24.5, "highest_NQR_line_MHz": 12.4}, "Zr": {"Vzz_1e21_V_per_m2": -1.83, "asymmetry": 0.98, "isotope": "91Zr", "quadrupole_coupling_size_MHz": 7.8, "highest_NQR_line_MHz": 2.07}, "O1": {"Vzz_1e21_V_per_m2": 4.88, "asymmetry": 0.05, "Vzz_axis": "towards a neighbouring Cr", "isotope": "17O", "quadrupole_coupling_size_MHz": 3.02, "highest_NQR_line_MHz": 0.906}, "O2": {"Vzz_1e21_V_per_m2": 3.99, "asymmetry": 0.14, "Vzz_axis": "along its bonds to Cr and Zr", "isotope": "17O", "quadrupole_coupling_size_MHz": 2.47, "highest_NQR_line_MHz": 0.738}, "O3": {"Vzz_1e21_V_per_m2": 3.31, "asymmetry": 0.71, "Vzz_axis": "along its bonds to Cr and Zr", "isotope": "17O", "quadrupole_coupling_size_MHz": 2.05, "highest_NQR_line_MHz": 0.568}, "O4": {"Vzz_1e21_V_per_m2": 3.34, "asymmetry": 0.6, "Vzz_axis": "along its bonds to Cr and Zr", "isotope": "17O", "quadrupole_coupling_size_MHz": 2.07, "highest_NQR_line_MHz": 0.585}, "O5": {"Vzz_1e21_V_per_m2": 6.41, "asymmetry": 0.75, "Vzz_axis": "towards a neighbouring Cr", "isotope": "17O", "quadrupole_coupling_size_MHz": 3.97, "highest_NQR_line_MHz": 1.09}}}, "ground_state": {"method": "r²SCAN+U", "program": "dft", "energy_above_hull_meV_per_atom": 32, "magnetic_order": "antiferromagnetic"}, "notes_on_the_results": {"notes": ["By Löwdin's projections, O1's p orbital along the axis of Vzz holds 1.57 electrons, and the two across it 1.67 each on average; O2's p orbital along the axis of Vzz holds 1.57 electrons, and the two across it 1.70 each on average; O5's p orbital along the axis of Vzz holds 1.56 electrons, and the two across it 1.70 each on average. These counts move charge from anions to cations, so they compare only between sites with like neighbours, and to about 0.03 electron. In our tests an imbalance of under 0.2 electron followed the gradient poorly.", "Where the asymmetry is near 1, Vzz's sign and axis say little.", "The remaining notes are on the crystal's structure and ground state.", "The crystal's relaxation began in space group P-3m1 with 15 atoms in the primitive cell, and didn't keep that symmetry.", "The electrons with a U may settle in several states, and this is the lowest that a search found in this cell.", "In our tests on oxides of tetravalent or pentavalent Cr, so narrow a gap in r²SCAN with a U was typically a quarter of HSE06's. So it may be several times too narrow, though the only one that we could set against measurement was too wide."]}, "run_times": {"this_property": ["r²SCAN+U single point with electric field gradients (30 atoms, 120 k-points, spin-polarised): 2.7 min on 16 vCPUs (AMD EPYC).", "r²SCAN+U single point (30 atoms, 120 k-points, spin-polarised): 2.8 min on 16 vCPUs (AMD EPYC).", "Together these used 89 vCPU-minutes."]}}